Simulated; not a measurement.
{"formula": "Rb2NaVCl6", "space_group": "Fm-3m", "property": "refractive index and optical absorption", "method": {"name": "r²SCAN+U+rVV10 by independent particles, moved to HSE06's gap, without excitons, local fields, phonons or spin–orbit coupling", "program": "dft", "known_error": "We have no test on magnets, and in our tests on 54 other crystals with direct gaps over 1.2 eV, it missed the refractive index measured below the gap by 3% on average."}, "notes": ["In a magnet one shift for all transitions is crude, and those within an ion's own shell, which colour many such crystals, are missing. Its magnetic order, with its orbitals, has less symmetry than the given structure, and so adds to any difference between polarisations. Domains, or warmth, would average that part out.", "The onsets share the error of HSE06's gap. In our tests on 44 magnetic insulators of 3d metals, HSE06 missed the measured gap, mostly an edge of absorption, by 0.7 eV on average, and was usually too wide.", "The remaining notes are on the crystal's structure and ground state.", "In our tests on five chlorides and bromides, the gap in r²SCAN with a U was up to 1.5 eV too narrow.", "r²SCAN+U+rVV10 can choose the wrong magnetic order, or give one to a crystal that really has none."], "caution": "Some of these results are doubtful; see the notes after them.", "structure": {"cell": {"a": 10.108}, "sites": [["Rb", "8c", 0.25, 0.25, 0.25], ["Na", "4a", 0, 0, 0], ["V", "4b", 0.5, 0.5, 0.5], ["Cl", "24e", 0.2642, 0, 0]], "relaxed_in": "r²SCAN+U+rVV10 (U = 1 eV on V)", "starting_structure": "a calculated one from the Materials Project"}, "values": {"refractive_index_at_long_wavelengths": 1.71, "electronic_permittivity": 2.93, "refractive_index_at_589_nm": 1.74, "abbe_number": 28, "onset_of_direct_absorption_at_1_per_μm_eV": 3.12, "onset_above_band_gap_eV": 0.22, "onset_of_direct_absorption_at_10_per_μm_eV": 4.46, "direct_absorption_at_589_nm_per_μm": 0, "efficiency_of_an_ideal_solar_cell_0.5_μm_thick_by_direct_absorption_percent": 1.3}, "ground_state": {"method": "r²SCAN+U+rVV10", "program": "dft", "energy_above_hull_meV_per_atom": 0, "magnetic_order": "ferromagnetic", "kind_of_order_is_decided_in_this_method": false}, "notes_on_the_results": {"notes": ["Every transition is moved up by 1.47 eV, which makes the least direct gap 3.08 eV, as in HSE06. The band gap in HSE06 is 2.90 eV, and without phonons nothing is absorbed between the two.", "The transition across r²SCAN+U+rVV10's least direct gap, at X, is forbidden or nearly so: its Kane energy 2|p|²/m is under 0.01 eV. The first transition at that point whose mean Kane energy is 1 eV or more lies 2.60 eV higher.", "The polarisations' onsets lie close together: their spread, from where one reaches 1 per μm to where all do, is 0.03 eV.", "Up to 10 eV, the mean ε₂, smoothed by 0.1 eV, has 6 peaks, of which the lowest in energy and the most prominent are 0.21 at 3.2 eV, 1.8 at 6.1 eV, 2.2 at 7.6 eV and 2.0 at 8.4 eV.", "Sunlight (AM1.5G) offers 2.5 mA/cm² above the band gap of 2.90 eV, of which a film 500 nm thick on a mirror, with no reflection at its front, absorbs 0.5 by direct transitions. With only the radiative loss of a perfect absorber with that gap, a film's efficiency would be 1.3%.", "The order of its spins splits polarisations that the given structure makes alike, so the spread of the onsets is unsure, and the birefringence may owe something to that order.", "The remaining notes are on the crystal's structure and ground state.", "The magnetic order is undecided, since the lowest states are too close to rank with confidence. The spins lie 7.1 Å or more apart and hardly couple, so they would be paramagnetic at all but the lowest temperatures.", "The gap depends on the order: in r²SCAN+U+rVV10 and on the same k-points, another state, with opposed spins and no net moment, has a gap that is 0.14 eV wider."]}, "run_times": {"this_property": ["HSE06 single point with band energies (10 atoms, 3×3×3 k-mesh, bands at 3 k-points, spin-polarised): 13 s on 16 vCPUs (AMD EPYC).", "r²SCAN+U+rVV10 single point with independent-particle optics (10 atoms, 6×6×6 k-mesh, 95 bands, k·p interpolation between the k-points, spin-polarised): 15 s on 16 vCPUs (AMD EPYC).", "r²SCAN+U+rVV10 single point with independent-particle optics (10 atoms, 6×6×6 k-mesh, 1 k-point for the optics, 24 empty bands, spin-polarised): 15 s on 16 vCPUs (AMD EPYC).", "Together these used 11 vCPU-minutes."]}}